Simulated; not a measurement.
{"formula": "Al7BN8", "space_group": "Cm", "property": "a calculation that gave no result", "of": {"calculation": "a search for hops corrected by DFT", "settings": {"ion": "Al", "by": "vacancy", "directions": 1}}, "method": {"name": "a search for hops corrected by DFT, for the crystal as relaxed in r²SCAN", "program": "UPET 0.3.1, and the DFT code"}, "notes": ["The remaining notes are on the crystal's structure and ground state.", "The gap in r²SCAN is typically 20 to 30% too narrow, by our tests."], "structure": {"cell": {"a": 9.765, "b": 6.091, "c": 7.182, "beta": 132.7}, "sites": [["Al", "2a", 0, 0, 0], ["Al", "2a", 0.0951, 0, 0.6771], ["Al", "2a", 0.5158, 0, 0.004], ["Al", "4b", 0.2637, 0.2519, 0.5113], ["Al", "4b", 0.3422, 0.2446, 0.1726], ["B", "2a", 0.5887, 0, 0.6741], ["N", "2a", 0.3235, 0, 0.0039], ["N", "2a", 0.4203, 0, 0.6709], ["N", "2a", 0.7938, 0, 0.9766], ["N", "2a", 0.9055, 0, 0.6749], ["N", "4b", 0.0727, 0.2707, 0.5221], ["N", "4b", 0.1504, 0.2458, 0.1743]], "relaxed_in": "r²SCAN", "starting_structure": "an ordered model of a disordered alloy, made by putting other elements into a structure from the Materials Project or the Crystallography Open Database and relaxing it with the learned potential PET-OMat"}, "ground_state": {"method": "r²SCAN", "program": "dft", "energy_above_hull_meV_per_atom": 136, "magnetic_order": "none"}, "notes_on_the_results": {"notes": ["No barrier is given for Al by vacancies, since one candidate hop's saddle wasn't reached or wasn't sought, and the learned potential's rough energy halfway along it leaves open that this hop gives a lower path. The search ran in the learned potential PET-MAD, in a supercell of 64 atoms that repeats every 9.4 Å, with the crystal's lattice held. The vacancy is made by removing Al³⁺, against a uniform background charge. A real vacancy may take a lower charge than that. As the potential relaxes it in this supercell, without DFT, the vacancy can rest in several forms. The lowest turned up only along one of the paths, and is at Al5. Another, which is 0.11 eV higher, is at Al5. Another, which is 0.76 eV higher, is at Al2. Another, which is 1.05 eV higher, is at Al4. Another, which is 1.23 eV higher, is at Al1. In r²SCAN, the form that turned up along a path is the lowest, and Al5 is 0.32 eV higher and Al2 is 1.40 eV higher. Energies are counted from the vacancy's lowest form, and the potential's values, in the same supercell, are in brackets. Those come from structures that the potential relaxed and DFT didn't. The vacancy's hops calculated in r²SCAN are one from Al5 to Al4, of 3.05 Å, with its saddle at 2.05 eV (2.14); one from Al5 to Al4, of 3.01 Å, at 2.14 eV (1.92). The potential's own energies, on structures that it relaxed and DFT didn't, give 2.14 eV in this supercell. Taken as they stand, DFT's give a path along a at 2.14 eV. That figure fails a check, so it may be far off, and doesn't count as a value. The potential's own figures are also in doubt, since the vacancy's forms shift against each other by 0.16 eV between supercells of 64 and 320 atoms. Within one search, any second potential only recalculates the energies, with no atom moved, and its figures aren't given here."]}, "run_times": {"this_calculation": ["The learned potential PET-MAD, relaxations and nudged elastic bands for a vacancy's hops (63 atoms, at least 19 paths, minima and saddles relaxed again with 319 atoms): 19 min on 16 vCPUs (Intel Xeon).", "The learned potential PET-MAD, finite-difference Hessian to precondition DFT's steps, 5 runs (63 atoms): 41 to 70 s each on 4 vCPUs, summing to 4.8 min.", "r²SCAN single point, 25 runs (63 atoms, 1 k-point, charged cell): 7 to 13 s each on 4 vCPUs (AMD EPYC), summing to 4.0 min.", "Together these used 5.6 vCPU-hours."]}}